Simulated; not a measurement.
{"formula": "Y5Ge4", "space_group": "Cmce", "property": "plasma frequency and Fermi velocity", "method": {"name": "r²SCAN", "program": "The DFT code and BoltzTraP2 26.3.1", "known_error": "In our tests on 28 metals, its plasma frequencies missed the measured ones by 13% in the median and were mostly too high, most of all in the magnets Fe and FeSn, at 1.7 and 2.6 times the measured."}, "notes": ["BoltzTraP2 interpolated the bands from 236 irreducible k-points. The sums over the Fermi surface are at 300 K, without spin–orbit coupling. The plasma frequency is Drude's, unscreened. All electrons are taken to have one mean free path λ, which isn't calculated. Correlations that make electrons heavier are left out."], "caution": "The crystal's structure or ground state is in some doubt; see the notes after the results.", "values": {"plasma_frequency_eV": 2.21, "rms_fermi_velocity_1e5_m_per_s": 3.33, "resistivity_times_mean_free_path_1e-16_ohm_m2": 35.8, "lowest_plasma_frequency_eV": 0.68, "highest_plasma_frequency_eV": 2.71, "resistivity_times_mean_free_path_along_best_axis_1e-16_ohm_m2": 23.9, "resistivity_times_mean_free_path_along_worst_axis_1e-16_ohm_m2": 324}, "structure": {"cell": {"a": 14.752, "b": 7.704, "c": 7.717}, "sites": [["Y", "4a", 0, 0, 0], ["Y", "16g", 0.139, 0.1712, 0.3335], ["Ge", "8d", 0.203, 0, 0], ["Ge", "8f", 0, 0.1269, 0.6278]], "relaxed_in": "r²SCAN", "starting_structure": "a measured one from the Crystallography Open Database"}, "ground_state": {"method": "r²SCAN", "program": "dft", "energy_above_hull_meV_per_atom": 10, "magnetic_order": "none"}, "notes_on_the_results": {"notes": ["The plasma frequency is 2.71 eV along c, 2.62 along b and 0.68 along a, with a root mean square of 2.21.", "The resistivity times λ is 23.9 × 10⁻¹⁶ Ω m² along c, 25.7 along b and 324 along a, with a harmonic mean of 35.8.", "The remaining notes are on the crystal's structure and ground state.", "The crystal's relaxation moved far from the starting structure.", "The crystal's relaxation began in space group Pnma with 36 atoms in the primitive cell, and ended within 0.03 Å of the higher symmetry of space group Cmce."]}, "run_times": {"this_property": ["r²SCAN single point with band energies, 5 runs (18 atoms, 5×5×5 k-mesh): from 11 s (bands at 42 k-points) to 41 s (bands at 236 k-points) on 16 vCPUs (AMD EPYC), summing to 2.4 min.", "BoltzTraP2, band interpolation and Boltzmann transport, 3 runs (18 atoms, 7 bands): from 2 s (42 irreducible k-points) to 2 s (236 irreducible k-points) on 4 vCPUs (AMD EPYC), summing to 6 s.", "Together these used 39 vCPU-minutes."]}}